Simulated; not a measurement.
{"formula": "MgIr2Zn3", "space_group": "Cmmm", "property": "plasma frequency and Fermi velocity", "method": {"name": "r²SCAN", "program": "The DFT code and BoltzTraP2 26.3.1", "known_error": "In our tests on 28 metals, its plasma frequencies missed the measured ones by 13% in the median and were mostly too high, most of all in the magnets Fe and FeSn, at 1.7 and 2.6 times the measured."}, "notes": ["BoltzTraP2 interpolated the bands from 399 irreducible k-points. The sums over the Fermi surface are at 300 K, without spin–orbit coupling. The plasma frequency is Drude's, unscreened. All electrons are taken to have one mean free path λ, which isn't calculated. Correlations that make electrons heavier are left out."], "values": {"plasma_frequency_eV": 5.17, "rms_fermi_velocity_1e5_m_per_s": 7.85, "resistivity_times_mean_free_path_1e-16_ohm_m2": 15.1, "lowest_plasma_frequency_eV": 4.59, "highest_plasma_frequency_eV": 5.7, "resistivity_times_mean_free_path_along_best_axis_1e-16_ohm_m2": 12.5, "resistivity_times_mean_free_path_along_worst_axis_1e-16_ohm_m2": 19.0}, "structure": {"cell": {"a": 4.254, "b": 13.172, "c": 3.062}, "sites": [["Mg", "2a", 0, 0, 0], ["Ir", "4i", 0, 0.348, 0], ["Zn", "2c", 0.5, 0, 0.5], ["Zn", "4j", 0, 0.184, 0.5]], "relaxed_in": "r²SCAN", "starting_structure": "a calculated one from the Alexandria database"}, "ground_state": {"method": "r²SCAN", "program": "dft", "energy_above_hull_meV_per_atom": 85, "magnetic_order": "none"}, "notes_on_the_results": {"notes": ["The plasma frequency is 5.70 eV along a, 5.16 along b and 4.59 along c, with a root mean square of 5.17. On their own k-mesh, these sums have 0.24 states per eV and atom at the Fermi level.", "The resistivity times λ is 12.5 × 10⁻¹⁶ Ω m² along a, 15.3 along b and 19.0 along c, with a harmonic mean of 15.1."]}, "run_times": {"this_property": ["r²SCAN single point with band energies, 2 runs (6 atoms, 486 k-points): 11 s (bands at 320 k-points) and 25 s (bands at 156 k-points) on 4 vCPUs.", "r²SCAN single point with band energies (6 atoms, 486 k-points, bands at 399 k-points): 4 s on 16 vCPUs (AMD EPYC).", "BoltzTraP2, band interpolation and Boltzmann transport, 2 runs (6 atoms, 4 bands): 8 s (156 irreducible k-points) and 9 s (399 irreducible k-points) on 4 vCPUs (Intel Xeon).", "Together these used 4.6 vCPU-minutes."]}}